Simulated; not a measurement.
{"title": "Co-reactant's ligand exchange, on hydroxylated monoclinic ZrO₂(-111), with 4.5 bridging OH per nm²: first Zr(OtBu)₄ binds at O–H and loses OtBu as tBuOH; and in this step H₂O replaces the grafted group's OtBu with OH, releasing tBuOH", "sort": "co-reactant's ligand exchange", "process": "Steps of this sort occur in a co-reactant's half-cycle of atomic layer deposition. These molecules and this surface are one of many combinations that were calculated for comparison, and need not be a working process.", "equation": "O–Zr(OtBu)₃* + H₂O → O–Zr(OH)(OtBu)₂* + tBuOH", "notation": "A star marks what is bound to the surface. The atoms before a grafted atom count the surface's hydrogens that its ligands have taken, and it may be bonded to more. OtBu is tert-butoxo.", "surface": "hydroxylated monoclinic ZrO₂(-111), with 4.5 bridging OH per nm², carrying the product of O–H* + Zr(OtBu)₄ → O–Zr(OtBu)₃* + tBuOH. Its Zr atom is bonded to two O of the face's own", "molecules": ["Zr(OtBu)₄, tetrakis(tert-butoxo)zirconium", "H₂O, water", "tBuOH, tert-butanol"], "series": [{"series": "on several surfaces: first Zr(OtBu)₄ binds at X–H and loses OtBu as tBuOH; and in this step H₂O replaces the grafted group's OtBu with OH, releasing tBuOH", "what_changes": "the surface", "here": "hydroxylated monoclinic ZrO₂(-111), with 4.5 bridging OH per nm²"}, {"series": "on hydroxylated monoclinic ZrO₂(-111), with 4.5 bridging OH per nm²: first ZrL₄ binds at O–H and loses L as HL; and in this step H₂O replaces the grafted group's L with OH, releasing HL", "what_changes": "the ligand L", "here": "OtBu"}], "method": {"slab": "The slab was cut from the bulk crystal, with 3 trilayers, of which the lowest is held. Water was split on it, at places that were sought with the learned potential PET-MAD and ranked in r²SCAN+rVV10. Its back has the same ending, which is held too. The cell has r²SCAN+rVV10's own lattice constants. Every OH bridges two Zr, whereas half of those on the like face of HfO₂ are terminal, so the two differ in their sites as well as their cation. For this record DFT relaxed all but the 45 held atoms of the slab's 168 (Zr₃₇C₁₂H₃₈O₈₁), in a periodic cell of 11.97 by 12.18 Å at 114° (1.33 nm²) that is 30 Å high. Any DFT that went into making the slab beforehand, as for its lattice constants, was done in our DFT code, another plane-wave PAW code.", "dft": "Plane-wave PAW DFT in VASP 6.6.1, with a cutoff of 500 eV, the Γ point alone, Gaussian smearing of 0.01 eV and a dipole correction. Each gas is one molecule in a box, at the same cutoff. The PAW datasets are VASP's C_GW_new, H_GW, O_GW_new and Zr_sv_GW, whose projectors are applied in real space on slabs. Structures were converged on r²SCAN+rVV10's own forces, to 0.03 eV/Å unless a doubt says otherwise, by our optimiser, in which a learned potential only chooses the next point. Each energy is then a single point from a fresh start, with its total moment held at a whole number. Where a closed shell on a slab had orbitals that polarise easily, or a narrow gap, a start with opposed moments was tried too, and a triplet if that won, if the gap was narrow or, in r²SCAN+rVV10, if one atom had filled and empty levels close together. A molecule with a small gap was tried at other total moments. Other methods began from r²SCAN+rVV10's moments, and on a slab kept an open shell's total. The lowest state is given, and that search can miss a lower one. The values in HSE06-D3(BJ), rev-vdW-DF2 and RPBE are such single points on r²SCAN+rVV10's structures, and not those methods' own minima or saddles. RPBE has no dispersion term, so can put a state that dispersion binds, as it does a large adsorbed molecule, far too high. Short launches in RPBE start each run, seed its spins, and print the charges of r²SCAN+rVV10's orbitals, which they then hold still. Their energies and forces, of which VASP can warn, aren't used.", "search": "Paths were searched with the potential PET-MAD (PET-MAD-S 1.6, learned from r²SCAN without spin), with D3(BJ) added. From 6 choices of reacting atoms it relaxed 263 poses with the bonds half made, tried to climb from 55 of them to saddles, and drove the bonds from 20 other starts, and found 36 paths, repeats included. The choices were of these sorts: at the grafted Zr, with the molecule's hydrogen going straight to the OtBu; at the grafted Zr, with the molecule's proton passed on by an OH bonded to two Zr. A second learned potential made 159 further searches for saddles and relaxed 200 poses of the adsorbed gas. The path that is given began as the second potential's proposal. 8 of the lowest paths were then tried in DFT. The record gives one that runs downhill from the gas if there is one, and otherwise the lowest, preferring those without side reactions. Each saddle has a negative curvature in DFT, and was followed down on both sides. A lower path, or another reaction altogether, may exist. Any barrier between the gas and the path's start wasn't searched for in DFT.", "zero_point_terms": "They are harmonic, from the vibrations of 11 atoms at and around the reacting bonds, with all the others held. Each is for r²SCAN+rVV10's own states, and needn't suit a method whose value is between others. None is given for a value whose free molecule isn't wholly among those atoms. DFT's are from central differences of 0.03 Å, which soften the turning of an X–H, so that a free H₂'s or HF's reads up to about 200i cm⁻¹. "}, "known_errors": ["This sort of step missed our check against measurements. Against 4 measured apparent activation energies, of silanes with silica's OH and of water with Al–CH₃, with zero-point terms added, r²SCAN+rVV10 was off by 0.27 eV on average (31% of their mean size), and too low in 2. On the same structures the error was 0.26 eV (30%) in HSE06-D3(BJ), 0.28 eV (33%) in rev-vdW-DF2, 0.48 eV (56%) in RPBE. Of 5 differences over 0.3 eV between those cases, r²SCAN+rVV10 had the right sign in 3, and was off by 0.45 eV (55%) on average. One reference was measured in supercritical CO₂, and one is our slope through two measured rates. No barrier of a metal precursor, or on a nitride, was checked. As a rough test of energies, one molecule's ligand exchanges in r²SCAN+rVV10 released this share of a whole cycle's measured heat, which includes the film's condensation: 72% for Al₂O₃. These checks, and any counts of repeated searches, are from calculations in our DFT code, another code. On our DFT code's structures for 81 cases, VASP's barriers and energies differed from that code's by a mean 0.016 eV in r²SCAN+rVV10 (1.4% of their mean size), by 0.009 eV or less in HSE06-D3(BJ) and RPBE (under 1%), and by 0.031 eV in rev-vdW-DF2 (3%). In the 38 quickest of 64 cases that were repeated whole, r²SCAN+rVV10's values differed by a median 0.013 eV (1%). But three of those searches ended with another path or site, and had values up to fourfold, or 1.5 eV, apart.", "In 97 random steps of this kind, searched with one potential, a second search with twice the tries found a path more than 0.1 eV lower, or one with no barrier, in 16, where barriers averaged 0.9 eV. Three slower ones hadn't ended, and neither search can find a mechanism that wasn't among its routes.", "In our DFT code, a finer k-mesh moved barriers and reaction energies by under 0.01 eV on average (under 1%), and by 0.17 eV at most.", "Energies are electronic ones, extrapolated to no smearing, with no zero-point, thermal or entropy terms and no spin–orbit coupling. They hold for this slab and coverage, and the slab's size wasn't varied for this case."], "doubts": ["Some of these results are doubtful; see the notes after them."], "reacting_bonds": {"site_and_mechanism": "at the grafted Zr, with the molecule's hydrogen going straight to the OtBu", "bonds_to_form": ["H170–O159", "Zr126–O169"], "bonds_to_break": ["O169–H170"], "bonds_free_to_break_or_stay": ["Zr100–O159", "Zr126–O159"]}, "outcome": "One saddle was found on the path. The path's largest rise is from the adsorbed complex to the products apart.", "values": [{"quantity": "barrier", "definition": "The energy of the saddle less that of the adsorbed complex. The path itself starts 0.77 eV above the latter, and no barrier between those two was calculated.", "eV": {"r²SCAN+rVV10": 1.05, "HSE06-D3(BJ)": 1.12, "rev-vdW-DF2": 0.99, "RPBE": 0.78}, "agreement": "The slab's 3 methods with dispersion span 0.13 eV, or 12% of r²SCAN+rVV10's value.", "zero_point_term_to_add_eV": {"r²SCAN+rVV10": -0.1}}, {"quantity": "saddle's energy from the gas", "definition": "The energy of the saddle less that of the reactants apart. It's negative where the saddle lies below the gas's level.", "eV": {"r²SCAN+rVV10": -0.21, "HSE06-D3(BJ)": -0.04, "rev-vdW-DF2": -0.13, "RPBE": 0.29}, "agreement": "The slab's 3 methods with dispersion agree on the sign, and span 0.17 eV, or 81% of r²SCAN+rVV10's value. RPBE, without dispersion, has the opposite sign to r²SCAN+rVV10.", "zero_point_term_to_add_eV": {"r²SCAN+rVV10": 0.03}}, {"quantity": "reverse barrier", "definition": "The energy of the saddle less that of the path's end.", "eV": {"r²SCAN+rVV10": 0.52, "HSE06-D3(BJ)": 0.49, "rev-vdW-DF2": 0.48, "RPBE": 0.36}, "agreement": "The slab's 3 methods with dispersion span 0.04 eV, or 8% of r²SCAN+rVV10's value.", "zero_point_term_to_add_eV": {"r²SCAN+rVV10": -0.09}}, {"quantity": "largest rise", "definition": "Each method's own largest rise from one state to a later one, between the reactants and the products, among the states that it calculated. In r²SCAN+rVV10 it's from the adsorbed complex to the products apart.", "eV": {"r²SCAN+rVV10": 1.12, "HSE06-D3(BJ)": 1.12, "rev-vdW-DF2": 0.99, "RPBE": 0.78}, "agreement": "The slab's 3 methods with dispersion span 0.13 eV, or 12% of r²SCAN+rVV10's value."}, {"quantity": "adsorption energy", "definition": "The energy of the adsorbed complex less that of the reactants apart. It's negative where the gas binds, before it reacts. Only places near the reacting sites were searched.", "eV": {"r²SCAN+rVV10": -1.26, "HSE06-D3(BJ)": -1.17, "rev-vdW-DF2": -1.12, "RPBE": -0.49}, "agreement": "The slab's 3 methods with dispersion agree on the sign, and span 0.14 eV, or 11% of r²SCAN+rVV10's value. RPBE, without dispersion, has the same sign as r²SCAN+rVV10.", "zero_point_term_to_add_eV": {"r²SCAN+rVV10": 0.13}}, {"quantity": "reaction energy", "definition": "The energy of the products apart less that of the reactants apart. It's negative where the step releases energy. The surface after was relaxed from this path's end, and may not be in its lowest form.", "eV": {"r²SCAN+rVV10": -0.14, "HSE06-D3(BJ)": -0.07, "rev-vdW-DF2": -0.17, "RPBE": -1.13}, "agreement": "The slab's 3 methods with dispersion agree on the sign, and span 0.10 eV, or 71% of r²SCAN+rVV10's value. RPBE, without dispersion, has the same sign as r²SCAN+rVV10."}, {"quantity": "reaction energy before anything leaves", "definition": "The energy of the path's end less that of the reactants apart.", "eV": {"r²SCAN+rVV10": -0.73, "HSE06-D3(BJ)": -0.54, "rev-vdW-DF2": -0.61, "RPBE": -0.07}, "agreement": "The slab's 3 methods with dispersion agree on the sign, and span 0.19 eV, or 26% of r²SCAN+rVV10's value. RPBE, without dispersion, has the same sign as r²SCAN+rVV10.", "zero_point_term_to_add_eV": {"r²SCAN+rVV10": 0.12}}, {"quantity": "desorption energy of what leaves", "definition": "The energy of the products apart less that of the path's end. It includes the surface's relaxation afterwards, and no barrier to it was searched for.", "eV": {"r²SCAN+rVV10": 0.59, "HSE06-D3(BJ)": 0.47, "rev-vdW-DF2": 0.45, "RPBE": -1.06}, "agreement": "The slab's 3 methods with dispersion agree on the sign, and span 0.14 eV, or 24% of r²SCAN+rVV10's value. RPBE, without dispersion, has the opposite sign to r²SCAN+rVV10."}], "rate_constants": {"about": "log₁₀ of rates in s⁻¹ over one saddle at one site, by harmonic transition-state theory. Each takes its method's energies, and r²SCAN+rVV10's quantum vibrations of the atoms that the zero-point terms cover, with those under 50 cm⁻¹ raised to that. The spread is that of the methods with dispersion. It isn't the whole error, since tunnelling, other paths, anharmonic motion and the other atoms' entropy are left out. None is given where a barrier is too low for the theory, or from a molecule that the method binds by under 3kT. They haven't been checked against measurements, and aren't rates of growth or etching.", "tables": [{"of": "From the gas over the saddle. It's for a free site and an ideal gas at 1 Torr, and holds while adsorbed molecules mostly desorb again. None is given where they would mostly fill the site.", "rates": [{"celsius": 200, "log10_per_second": {"r²SCAN+rVV10": null, "HSE06-D3(BJ)": null, "rev-vdW-DF2": 3.0, "RPBE": -1.5}}, {"celsius": 300, "log10_per_second": {"r²SCAN+rVV10": 3.5, "HSE06-D3(BJ)": 2.0, "rev-vdW-DF2": 2.8, "RPBE": -1.0}, "spread_in_decades": 1.5}, {"celsius": 400, "log10_per_second": {"r²SCAN+rVV10": 3.2, "HSE06-D3(BJ)": 1.9, "rev-vdW-DF2": 2.6, "RPBE": -0.5}, "spread_in_decades": 1.3}]}, {"of": "From the adsorbed complex over the saddle. The molecule can desorb instead, so this doesn't rank gases by how readily they react.", "rates": [{"celsius": 100, "log10_per_second": {"r²SCAN+rVV10": -0.2, "HSE06-D3(BJ)": -1.3, "rev-vdW-DF2": 0.6, "RPBE": 3.4}, "spread_in_decades": 1.9}, {"celsius": 200, "log10_per_second": {"r²SCAN+rVV10": 2.5, "HSE06-D3(BJ)": 1.7, "rev-vdW-DF2": 3.1, "RPBE": 5.4}, "spread_in_decades": 1.4}, {"celsius": 300, "log10_per_second": {"r²SCAN+rVV10": 4.3, "HSE06-D3(BJ)": 3.6, "rev-vdW-DF2": 4.8, "RPBE": 6.7}, "spread_in_decades": 1.2}, {"celsius": 400, "log10_per_second": {"r²SCAN+rVV10": 5.6, "HSE06-D3(BJ)": 5.0, "rev-vdW-DF2": 6.0, "RPBE": 7.6}, "spread_in_decades": 1.0}]}, {"of": "Backwards from the path's end over the saddle. The molecule can desorb instead, so this doesn't rank gases by how readily they react.", "rates": [{"celsius": 100, "log10_per_second": {"r²SCAN+rVV10": 6.9, "HSE06-D3(BJ)": 7.3, "rev-vdW-DF2": 7.4, "RPBE": null}, "spread_in_decades": 0.5}, {"celsius": 200, "log10_per_second": {"r²SCAN+rVV10": 8.2, "HSE06-D3(BJ)": 8.5, "rev-vdW-DF2": 8.6, "RPBE": null}, "spread_in_decades": 0.4}, {"celsius": 300, "log10_per_second": {"r²SCAN+rVV10": 9.0, "HSE06-D3(BJ)": 9.3, "rev-vdW-DF2": 9.4, "RPBE": null}, "spread_in_decades": 0.4}, {"celsius": 400, "log10_per_second": {"r²SCAN+rVV10": 9.6, "HSE06-D3(BJ)": 9.8, "rev-vdW-DF2": 9.9, "RPBE": null}, "spread_in_decades": 0.3}]}]}, "notes": ["A separate search over sites and conformers found no product of this equation alone that lies more than 0.05 eV below this path's.", "HSE06-D3(BJ)'s exact exchange is on VASP's coarser grid (PRECFOCK = Fast). "], "states": {"about": "All of these are r²SCAN+rVV10's, unless a key names another method. An atom's number is its place in the cell, and a bonded neighbour is any atom within about 1.3 times the sum of the covalent radii, which at a saddle can be a mere contact. Energies count from the surface before the step, with any arriving gas far away. An imaginary wavenumber is from DFT's curvature along a direction that the optimiser's model gave, so its size is roughly a lower limit. Stiff vibrations are the harmonic ones above 1300 cm⁻¹, of the atoms around the reacting bonds alone. A slab's gap and edges are those of the whole thin slab at its k-points, surface states and underside included, so they aren't the material's own. Where a molecule has no bound empty level, its LUMO is a state of its box. The dipole is the whole cell's, and is positive where its positive end is on top. Bader's charges are from VASP's smooth valence density, in basins that critic2 found, and in tests lay up to 0.23 e from those of our DFT code (about 6% of Si's, and 10% of H's). ", "in_order": [{"state": "the surface before the step", "is": "a minimum", "lengths_Å": {"Zr100–O159": 2.4, "Zr126–O159": 2.1}, "bonded_neighbours_Å": {"Zr100": "O79 2.08, O94 2.08, O113 2.09, O109 2.16, O107 2.24, O89 2.31, O159 2.40", "O159": "C156 1.46, Zr126 2.10, Zr100 2.40"}, "bader_charges_e": {"Zr100": 2.68, "Zr126": 2.57, "O159": -1.24}, "gap_eV": {"r²SCAN+rVV10": 4.37, "HSE06-D3(BJ)": 5.48}, "band_edges_from_the_vacuum_eV": {"r²SCAN+rVV10": {"highest_filled": -5.96, "lowest_empty": -1.59}, "HSE06-D3(BJ)": {"highest_filled": -6.69, "lowest_empty": -1.22}}, "dipole_e_Å": 0.39}, {"state": "the arriving gas", "is": "a molecule of H₂O", "lengths_Å": {"O169–H170": 0.96}, "stiff_vibrations_per_cm": [1629, 3778, 3882], "bonded_neighbours_Å": {"O169": "H170 0.96, H171 0.96", "H170": "O169 0.96"}, "bader_charges_e": {"O169": -1.25, "H170": 0.62}, "homo_lumo_gap_eV": {"r²SCAN+rVV10": 7.19, "HSE06-D3(BJ)": 7.95}}, {"state": "the adsorbed complex", "is": "a minimum off the path, the lowest that was found with the gas whole, which may lie at another site", "energy_eV": -1.26, "lengths_Å": {"O169–H170": 1.0, "O169–Zr101": 2.35, "H170–O119": 1.68}, "stiff_vibrations_per_cm": [1649, 3078, 3582], "bonded_neighbours_Å": {"Zr101": "O80 2.04, O106 2.06, O112 2.10, O95 2.14, O110 2.16, O90 2.28, O169 2.35", "O119": "Zr126 1.95, Zr97 2.06", "O169": "H171 0.98, H170 1.00, Zr101 2.35", "H170": "O169 1.00"}, "bader_charges_e": {"Zr101": 2.67, "O119": -1.27, "O169": -1.36, "H170": 0.68, "sum over the atoms from the gas": 0.0}, "gap_eV": {"r²SCAN+rVV10": 4.35, "HSE06-D3(BJ)": 5.45}, "dipole_e_Å": 0.46, "other_bonds_since_the_reactants": "Zr101–O169 formed"}, {"state": "the path's start", "is": "a minimum", "energy_eV": -0.49, "lengths_Å": {"H170–O159": 1.52, "Zr126–O169": 3.32, "O169–H170": 1.01, "Zr100–O159": 3.98, "Zr126–O159": 2.01}, "other_bonds_since_the_reactants": "Zr100–O169 formed"}, {"state": "the saddle", "is": "a saddle", "energy_eV": -0.21, "lengths_Å": {"H170–O159": 1.09, "Zr126–O169": 2.71, "O169–H170": 1.34, "Zr100–O159": 4.07, "Zr126–O159": 2.15}, "angles_deg": {"O169–H170–O159": 152, "Zr100–O159–H170": 35, "Zr126–O159–H170": 89, "H170–O169–Zr126": 62, "O159–Zr126–O169": 57}, "stiff_vibrations_per_cm": [2012, 3730], "bonded_neighbours_Å": {"Zr100": "O79 2.07, O94 2.08, O113 2.09, O109 2.19, O107 2.28, O89 2.28, O169 2.30", "O159": "H170 1.09, C156 1.46, Zr126 2.15", "O169": "H171 0.97, Zr100 2.30, Zr126 2.71", "H170": "O159 1.09"}, "bader_charges_e": {"Zr100": 2.68, "Zr126": 2.57, "O159": -1.25, "O169": -1.35, "H170": 0.65}, "gap_eV": {"r²SCAN+rVV10": 4.32, "HSE06-D3(BJ)": 5.44}, "dipole_e_Å": 0.44}, {"state": "the path's end", "is": "a minimum", "energy_eV": -0.73, "lengths_Å": {"H170–O159": 0.99, "Zr126–O169": 2.18, "O169–H170": 2.69, "Zr100–O159": 3.72, "Zr126–O159": 2.42}, "stiff_vibrations_per_cm": [1440, 3199, 3793], "bonded_neighbours_Å": {"Zr100": "O79 2.05, O94 2.06, O113 2.14, O109 2.19, O107 2.21, O89 2.31, O169 2.35", "O159": "H170 0.99, C156 1.47, Zr126 2.42", "O169": "H171 0.96, Zr126 2.18, Zr100 2.35", "H170": "O159 0.99"}, "bader_charges_e": {"Zr100": 2.67, "Zr126": 2.6, "O159": -1.23, "O169": -1.35, "H170": 0.66}, "gap_eV": {"r²SCAN+rVV10": 4.28, "HSE06-D3(BJ)": 5.4}, "dipole_e_Å": 0.4, "other_bonds_since_the_reactants": "Zr100–O169 formed"}, {"state": "the surface after the step", "is": "a minimum", "lengths_Å": {"Zr126–O169": 2.09}, "stiff_vibrations_per_cm": [3820], "bonded_neighbours_Å": {"Zr100": "O79 2.06, O94 2.07, O113 2.10, O109 2.18, O107 2.23, O169 2.24, O89 2.29", "O169": "H171 0.96, Zr126 2.09, Zr100 2.24"}, "bader_charges_e": {"Zr100": 2.69, "Zr126": 2.58, "O169": -1.35}, "gap_eV": {"r²SCAN+rVV10": 4.4, "HSE06-D3(BJ)": 5.5}, "band_edges_from_the_vacuum_eV": {"r²SCAN+rVV10": {"highest_filled": -6.01, "lowest_empty": -1.61}, "HSE06-D3(BJ)": {"highest_filled": -6.73, "lowest_empty": -1.23}}, "dipole_e_Å": 0.38, "other_bonds_since_the_reactants": "Zr100–O169 formed"}, {"state": "the leaving gas", "is": "a molecule of C₄H₁₀O", "lengths_Å": {"H170–O159": 0.96}, "stiff_vibrations_per_cm": [1325, 3769], "bonded_neighbours_Å": {"O159": "H170 0.96, C156 1.44", "H170": "O159 0.96"}, "bader_charges_e": {"O159": -1.18, "H170": 0.61}, "homo_lumo_gap_eV": {"r²SCAN+rVV10": 6.19, "HSE06-D3(BJ)": 6.8}}]}, "structures": {"about": "Positions in Å of the reacting groups and the atoms that hold them, with the vacuum along +z. The slab is periodic in its plane, so two bonded atoms may be printed a cell apart. The minima and saddles are r²SCAN+rVV10's."}, "notes_on_the_results": {"doubts": ["The path's start lies 0.77 eV above the adsorbed complex. No path up to it was converged, so a higher saddle may lie there. Or a much easier way may start from that complex.", "In the adsorbed complex, from which the barrier counts, the gas is bonded to Zr101 and not to the reacting site. It binds there by 1.26 eV in r²SCAN+rVV10, so much of that value may be its release, and not the reaction's own barrier."]}, "run_times": ["search for the lowest product with the learned potential PET-MAD and D3(BJ), 2 runs (171 to 183 atoms): 808 to 1,068 s each on 16 vCPUs (AMD EPYC).", "first guesses at the step's saddles with the learned potential PET-MAD and D3(BJ), 2 runs (171 to 183 atoms): 799 to 1,223 s each on 16 vCPUs (AMD EPYC).", "relaxations with a learned potential, and not DFT, 3 runs (156 to 171 atoms): 32 to 108 s each on one shared H100.", "checks of the proposed structures with the learned potential PET-MAD and D3(BJ), 3 runs (171 to 183 atoms): 87 to 441 s each on 8 vCPUs (AMD EPYC).", "r²SCAN+rVV10 relaxation in VASP, with the learned potential PET-MAD choosing the steps (126 atoms): 904 s on 16 vCPUs (Intel Xeon).", "r²SCAN+rVV10 single point in VASP, after a rough start in RPBE, 18 runs (126 to 171 atoms): 355 to 678 s each on 32 vCPUs (AMD EPYC, Intel Xeon).", "r²SCAN+rVV10 relaxation of a molecule in VASP, with the learned potential PET-MAD choosing the steps, 4 runs (3 to 57 atoms): 92 to 3,152 s each on 8 vCPUs (AMD EPYC, Intel Xeon).", "r²SCAN+rVV10 single point of a molecule in VASP, after a rough start in RPBE, 4 runs (3 to 57 atoms): 86 to 665 s each on 8 vCPUs (AMD EPYC, Intel Xeon).", "r²SCAN+rVV10 relaxation in VASP, with the learned potential PET-MAD choosing the steps, 14 runs (156 to 171 atoms): 489 to 7,213 s each on 32 vCPUs (AMD EPYC, Intel Xeon).", "relaxations with the learned potential PET-MAD and D3(BJ), 2 runs (156 to 168 atoms): 165 to 257 s each on 16 vCPUs (AMD EPYC, Intel Xeon).", "search for the step's paths with the learned potential PET-MAD and D3(BJ) (171 atoms): 15,740 s on 16 vCPUs (AMD EPYC).", "searches for saddles and their ends with a learned potential, and not DFT, 3 runs (171 atoms): 27 to 518 s each on one shared H100.", "turning groups about their bonds, with no energies: 5 s on 4 vCPUs (Intel Xeon).", "r²SCAN+rVV10 search for saddles and their ends in VASP, with the learned potential PET-MAD choosing the steps (171 atoms): 18,589 s on 32 vCPUs (AMD EPYC).", "rev-vdW-DF2 single point of a molecule in VASP, after a rough start in RPBE, 2 runs (3 to 15 atoms): 31 to 58 s each on 8 vCPUs (AMD EPYC, Intel Xeon).", "RPBE single point of a molecule in VASP, after a rough start in RPBE, 2 runs (3 to 15 atoms): 17 to 46 s each on 8 vCPUs (AMD EPYC).", "HSE06-D3(BJ) single point of a molecule in VASP, after a rough start in RPBE, 2 runs (3 to 15 atoms): 25 to 69 s each on 8 vCPUs (AMD EPYC).", "rev-vdW-DF2 single point in VASP, after a rough start in RPBE, 5 runs (156 to 171 atoms): 374 to 669 s each on 16 vCPUs (AMD EPYC, Intel Xeon).", "RPBE single point in VASP, after a rough start in RPBE, 5 runs (156 to 171 atoms): 260 to 511 s each on 16 vCPUs (AMD EPYC, Intel Xeon).", "HSE06-D3(BJ) single point in VASP, after a rough start in RPBE, 5 runs (156 to 171 atoms): 1,223 to 1,688 s each on 32 vCPUs (AMD EPYC).", "r²SCAN+rVV10 force constants by finite differences in VASP, 5 runs (156 to 171 atoms): 10,047 to 16,869 s each on 32 vCPUs (AMD EPYC, Intel Xeon).", "r²SCAN+rVV10 force constants by finite differences in VASP, 2 runs (3 to 15 atoms): 363 to 772 s each on 8 vCPUs (AMD EPYC, Intel Xeon)."]}